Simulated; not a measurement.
{"formula": "Ni(NO3)2·2H2O", "space_group": "P2_1/c", "property": "magnetic ground state among collinear orders", "method": {"name": "r²SCAN+U+rVV10 (U = 2.4 eV on Ni)", "program": "dft", "known_error": "On oxides and halides with a U in our tests, it told rightly whether a magnet has a net moment or is an antiferromagnet in 158 of 184, missed measured ordered moments by 0.3 μB on average, and gave an order to 10 of 11 that really have none. Its competing phases and elements may have used one too. Put on one zero, their energies agreed within 0.13 meV per atom in nine of ten, but about one magnetic run in fifty ended in another state."}, "notes": ["The moments are spins alone, and a site's is that within a sphere whose radius is about 0.4 of its atom's shortest bond.", "A label such as O3 counts that element's sites, in the structure's order.", "In our tests on oxides of divalent Mn or Ni, the gap in r²SCAN with a U was mostly too narrow, by up to 1.8 eV."], "caution": "Some of these results are doubtful; see the notes after them.", "values": {"magnetic_order": "ferromagnetic", "kind_of_order_is_decided_in_this_method": false, "net_moment_μB_per_formula_unit": 2.0, "magnetisation_T": 0.17, "site_moments_μB": {"Ni": 1.72, "O3": 0.03}, "list_of_orders": [{"order": "spins opposed in none of the Ni–Ni pairs at 5.08 Å, all at 5.61 Å and none at 5.82 Å", "energy_meV_per_magnetic_atom": -0.1}, {"order": "parallel spins", "energy_meV_per_magnetic_atom": 0}, {"order": "spins opposed in half of the Ni–Ni pairs at 5.08 Å, all at 5.61 Å and none at 5.82 Å", "energy_meV_per_magnetic_atom": 0.4}, {"order": "spins opposed in half of the Ni–Ni pairs at 5.08 Å, all at 5.61 Å and all at 5.82 Å", "energy_meV_per_magnetic_atom": 0.4}, {"order": "spins opposed in all of the Ni–Ni pairs at 5.08 Å, all at 5.61 Å and none at 5.82 Å", "energy_meV_per_magnetic_atom": 0.9}]}, "structure": {"cell": {"a": 5.606, "b": 5.816, "c": 8.325, "beta": 90.64}, "sites": [["Ni", "2a", 0, 0, 0], ["N", "4e", 0.2499, 0.1533, 0.2984], ["H", "4e", 0.2178, 0.6678, 0.1127], ["H", "4e", 0.4114, 0.7154, 0.512], ["O", "4e", 0.0468, 0.1182, 0.235], ["O", "4e", 0.2429, 0.7571, 0.51], ["O", "4e", 0.2593, 0.2284, 0.9272], ["O", "4e", 0.4323, 0.0774, 0.2406]], "relaxed_in": "r²SCAN+U+rVV10 (U = 2.4 eV on Ni)", "starting_structure": "a calculated one from the Materials Project"}, "ground_state": {"method": "r²SCAN+U+rVV10", "program": "dft", "energy_above_hull_meV_per_atom": 0}, "notes_on_the_results": {"notes": ["By their coarse meshes of k-points, the list's energies can be several meV off.", "The magnetic order is undecided, since the lowest states are too close to rank with confidence. One of them has opposed spins and no net moment, and the values are for another.", "No state is clearly lower than this one, of those found from 14 collinear starts. The list's distances and energies, per Ni, are from rougher runs with fewer k-points, on the structure relaxed from parallel spins. With the full k-points, and relaxed only where that promised a gain, the best other state lies 0.1 meV per Ni lower. That is so slight that parallel spins are shown by convention. The gap depends on the order: in r²SCAN+U+rVV10 and on the same k-points, another state, with opposed spins and no net moment, has a gap that is 0.10 eV wider. In the rougher runs, an opposed order at +0.9 meV per Ni has a gap in r²SCAN+U+rVV10 that is 0.28 eV wider than parallel spins'. The list leaves out further states, from +0.5 up."]}}